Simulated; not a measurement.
{"formula": "LaPdBi2", "space_group": "P4/nmm", "property": "optical response and colour of a metal", "method": {"name": "r²SCAN+rVV10", "program": "dft", "known_error": "In our tests on 21 metals, its reflectance near 633 nm missed the measured one by 4 percentage points in the median, but by 19 to 28 in copper, TiN and AuAl₂, and in an earlier test by 38 in VN."}, "notes": ["The spectrum is that of independent particles, without local fields or spin–orbit coupling. The free electrons' damping isn't calculated, but taken as 0.1 eV. The transitions between bands are smeared by 0.1 eV, and their lifetimes, which would smooth peaks and dips, are left out.", "A reflectance is a flat surface's at normal incidence, and the colour is that of its mirror reflection in daylight. They and ε are means over polarisations. The film is free-standing and has that mean ε, and the sunlight is AM1.5G. The sphere is far smaller than the wavelength, and a value for a range is a mean over photon energy. The dip is the lowest clear local minimum from 390 to 750 nm, and its place is only rough.", "r²SCAN+rVV10 misplaces the f levels of La, so the transitions from or to them are unreliable.", "The lowest plasmon is taken as the first energy at which ε₁ rises through zero with an ε₂ under 2, or under 5 if that zero is sharp. The strongest peak of energy loss can lie far higher. Over 8 eV ε₁ often grazes zero, so the plasmon can be many eV wide, and another zero could have counted. Its energy hasn't been tested against measurement."], "values": {"unscreened_plasma_energy_of_free_electrons_eV": 4.16, "least_unscreened_plasma_energy_over_polarisations_eV": 2.53, "polarisation_of_plasmon_and_onset": "across c", "lowest_plasmon_eV": 12.3, "interband_onset_eV": null, "reflectance_percent": {"450 nm": 45, "550 nm": 47, "633 nm": 45, "650 nm": 45}, "permittivity_at_633_nm": {"ε1": 2.1, "ε2": 13}, "dip_in_reflectance": {"wavelength_nm": 650, "reflectance_percent": 45}, "interband_ε2": {"0.5 eV": 101, "0.75 eV": 53, "1 eV": 24, "1.25 eV": 13, "1.5 eV": 10, "2 eV": 13, "3 eV": 11, "5 eV": 7.6}, "colour_CIELAB": {"L*": 74, "a*": 1, "b*": 2, "C*": 2}, "sunlight_absorbed_by_an_opaque_piece_percent": 41, "daylight_through_a_10_nm_film_percent": 34, "width_of_hyperbolic_range_eV": 0.0, "absorption_of_a_small_sphere_in_water_um2_per_um3": {"400 to 700 nm": 19, "700 to 1350 nm": 7.5}, "mean_interband_ε2_from_800_to_2500_nm": 34}, "structure": {"origin_choice": 2, "cell": {"a": 4.667, "c": 9.945}, "sites": [["La", "2c", 0.25, 0.25, 0.2356], ["Pd", "2a", 0.75, 0.25, 0], ["Bi", "2b", 0.75, 0.25, 0.5], ["Bi", "2c", 0.25, 0.25, 0.8461]], "relaxed_in": "r²SCAN+rVV10", "starting_structure": "a calculated one from the Alexandria database"}, "ground_state": {"method": "r²SCAN+rVV10", "program": "dft", "energy_above_hull_meV_per_atom": 4, "magnetic_order": "none"}, "notes_on_the_results": {"notes": ["The free electrons' plasma energy is 4.16 eV (4.8 across c and 2.5 along c). The plasmon is given for light polarised across c, where the crystal conducts best. That polarisation's ε₁ first rises through zero at 2.66 eV, but with an ε₂ of 12 that is too damped to count as a plasmon. The lowest zero that is sharp, or has little loss, is the plasmon at 12.30 eV.", "Up to 8 eV, the mean ε₂ of the transitions between bands has a local peak of 14 at 2.1 eV. For light polarised across c, the ε₂ of the transitions between bands is already over 1 at 0.3 eV, the lowest energy that is looked at, so no onset is given. A clear window, in which it stays under 1 just above the plasmon, is looked for only where the plasmon lies under 5 eV.", "At 633 nm, by axis, ε is −1.0 + 12i across c and 8.3 + 14i along c. Depending on the polarisation, it reflects 47% across c and 42% along c, a contrast of 6 points by the unrounded values.", "Between 0.5 and 5 eV, a small sphere of it in water absorbs with its most prominent peak at 1.80 eV, where its cross-section for each volume is 17 μm² per μm³ and ε is −4.2 + 9.6i for the polarisation that absorbs most. By 5 eV that cross-section has risen further, to 68. The sphere's plasmon needs ε₁ near −3.5 and a small ε₂.", "From 1.40 eV to 2.66 eV, ε₁ is negative for one polarisation and positive for another, and that is the widest of several such stretches. But to count as hyperbolic it has to be larger in size than ε₂ in both, and no such range is 0.05 eV wide. Within that stretch it comes nearest at 1.76 eV, where ε is −5.4 + 9.4i across c and 5.7 + 10i along c."]}, "run_times": {"this_property": ["r²SCAN+rVV10 single point with independent-particle optics (8 atoms, 294 k-points, 147-point k-mesh for the optics, 154 bands, k·p interpolation between the k-points): 1.8 min on 4 vCPUs (AMD EPYC)."]}}